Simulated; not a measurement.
{"formula": "BaSrAu2Bi2", "space_group": "P-3m1", "property": "band gap", "method": {"name": "HSE06, without phonons or spin–orbit coupling, but for the values that name the coupling", "program": "dft", "known_error": "In our tests HSE06 closed several narrow gaps, of up to 0.3 eV, and an optical one of 0.75 eV. A zero can also be false where the real crystal has a lower symmetry."}, "structure": {"cell": {"a": 4.866, "c": 8.967}, "sites": [["Ba", "1a", 0, 0, 0], ["Sr", "1b", 0, 0, 0.5], ["Au", "2d", "1/3", "2/3", 0.2744], ["Bi", "2d", "1/3", "2/3", 0.7457]], "relaxed_in": "r²SCAN+rVV10", "starting_structure": "a calculated one from the Open Quantum Materials Database"}, "values": {"band_gap_eV": 0.0, "band_gap_with_spin_orbit_eV": 0.0}, "ground_state": {"method": "r²SCAN+rVV10", "program": "dft", "energy_above_hull_meV_per_atom": 0, "band_gap_eV": 0.0, "band_gap_with_spin_orbit_eV": 0.0, "magnetic_order": "none"}, "notes_on_the_results": {"notes": ["The valence and conduction bands overlap, by at least 0.36 eV.", "When HSE06 is made self-consistent with spin–orbit coupling, any gap is still under 0.05 eV.", "The remaining notes are on the crystal's structure and ground state.", "The crystal's relaxation began in space group P3m1 with 6 atoms in the primitive cell, and ended within 0.03 Å of the higher symmetry of space group P-3m1."]}, "run_times": {"this_property": ["HSE06 single point with band energies (6 atoms, 108 k-points, bands at 6 k-points): 30 s on 16 vCPUs (AMD EPYC).", "HSE06+SOC single point with band energies (6 atoms, 108 k-points, bands at 4 k-points): 8.0 min on 16 vCPUs (AMD EPYC).", "Together these used 2.3 vCPU-hours."]}}